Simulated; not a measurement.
{"formula": "NiRe2O8", "space_group": "C2/m", "property": "phonon spectrum", "method": {"name": "harmonic phonons by finite displacements in r²SCAN+U+rVV10", "program": "The DFT code for the forces and phonopy 4.13 for the interpolation, with our own scripts for the force constants and sums", "known_error": "In our tests of r²SCAN on magnetic insulators, mostly with a U, the highest optical frequency at Γ, without any longitudinal shift, was typically 1% from the measured one and at worst 35% (17 crystals), and the entropy, which lacks the spins' part, up to 22% too low (4)."}, "notes": ["The force constants are from frozen waves at 6 distinct wavevectors, on a superlattice that is at least 11 Å across.", "The LO–TO splitting is from Born charges and ε∞ found by perturbation theory with PBEsol+U, on the crystal as relaxed in PBEsol+U, with a U of 6.2 eV on Ni, so the longitudinal modes and the highest frequency are less sure than the rest.", "The optical frequencies at Γ are without the shift of the longitudinal modes.", "The sums over the modes are given whether or not the crystal survives to each temperature, and leave out anharmonicity, thermal expansion and the spins' part.", "An instability between the calculated wavevectors could be missed, as could a weak one to a uniform strain.", "The Debye temperature is that of a Debye spectrum with the same mean frequency, and can lie far from the usual one, which rests on the sound waves.", "Wavevectors q are in the reciprocal axes of the conventional cell.", "The values leave out spin–orbit coupling.", "The remaining notes are on the crystal's structure and ground state.", "In our tests on oxides of divalent Mn or Ni, the gap in r²SCAN with a U was mostly too narrow, by up to 1.8 eV.", "r²SCAN+U+rVV10 can choose the wrong magnetic order, or give one to a crystal that really has none."], "caution": "Some of these results are doubtful; see the notes after them.", "values": {"has_imaginary_modes": null, "highest_frequency_cm-1": 1043, "optical_frequencies_at_gamma_cm-1": [35, 67, 97, 119, 136, 139, 150, 163, 174, 226, 234, 237, 306, 323, 326, 331, 336, 350, 353, 357, 393, 395, 916, 933, 934, 952, 961, 964, 1033, 1040], "highest_longitudinal_frequency_at_gamma_cm-1": 1041, "frequencies_at_zone_boundary_cm-1": {"q = (1/2, 1/2, 1/2)": [11, 63, 75, 79, 83, 118, 120, 134, 146, 162, 183, 203, 228, 240, 245, 292, 303, 319, 324, 335, 338, 350, 351, 394, 400, 921, 932, 951, 958, 971, 1020, 1027, 1031], "q = (0, 0, 1/2)": [29, 45, 47, 55, 58, 97, 115, 127, 130, 154, 174, 181, 232, 238, 240, 300, 300, 316, 326, 338, 353, 361, 367, 388, 413, 916, 931, 932, 953, 966, 1011, 1034, 1041], "q = (1, 0, 0)": [37, 54, 60, 85, 88, 93, 108, 111, 114, 202, 206, 206, 226, 231, 237, 303, 315, 316, 325, 338, 343, 350, 354, 397, 400, 924, 927, 955, 960, 961, 1004, 1032, 1039], "q = (1, 0, 1/2)": [52, 63, 70, 77, 90, 97, 114, 122, 147, 169, 174, 196, 226, 228, 267, 291, 309, 314, 322, 339, 345, 350, 353, 388, 405, 928, 934, 944, 955, 970, 1007, 1029, 1040], "q = (1/2, 1/2, 0)": [59, 66, 74, 82, 98, 102, 122, 136, 140, 158, 182, 202, 229, 245, 257, 285, 296, 320, 330, 332, 343, 353, 354, 389, 407, 919, 936, 951, 951, 964, 1026, 1030, 1032]}, "dispersion_cm-1": {"(ζ, 0, 0)": {"ζ = 0": [0, 0, 0, 35, 67, 97, 119, 136, 139, 150, 163, 174, 225, 237, 252, 320, 323, 328, 331, 336, 350, 353, 357, 393, 403, 916, 933, 952, 960, 964, 1007, 1037, 1040], "ζ = 1/2*": [31, 34, 40, 57, 83, 94, 107, 121, 136, 168, 174, 195, 230, 235, 248, 312, 319, 331, 333, 337, 345, 349, 352, 386, 407, 920, 930, 954, 960, 962, 1005, 1035, 1039], "ζ = 1": [37, 54, 60, 85, 88, 93, 108, 111, 114, 202, 206, 206, 226, 231, 237, 303, 315, 316, 325, 338, 343, 350, 354, 397, 400, 924, 927, 955, 960, 961, 1004, 1032, 1039]}, "(0, ζ, 0)": {"ζ = 0": [0, 0, 0, 35, 67, 97, 119, 136, 139, 150, 163, 175, 225, 234, 271, 306, 326, 328, 331, 336, 351, 353, 357, 393, 395, 916, 933, 934, 961, 964, 1030, 1033, 1040], "ζ = 1/2*": [57, 77, 80, 85, 89, 105, 114, 122, 139, 178, 183, 200, 236, 241, 248, 287, 297, 320, 325, 336, 341, 352, 354, 400, 400, 924, 931, 950, 957, 959, 1026, 1029, 1035], "ζ = 1": [37, 54, 60, 85, 88, 93, 108, 111, 114, 202, 206, 206, 226, 231, 237, 303, 315, 316, 325, 338, 343, 350, 354, 397, 400, 924, 927, 955, 960, 961, 1004, 1032, 1039]}, "(0, 0, ζ)": {"ζ = 0": [0, 0, 0, 35, 67, 97, 119, 136, 139, 154, 163, 174, 230, 235, 237, 306, 323, 331, 334, 336, 350, 353, 357, 393, 408, 916, 933, 934, 952, 964, 1011, 1037, 1040], "ζ = 1/4*": [18, 27, 34, 46, 65, 105, 113, 125, 142, 149, 173, 174, 232, 234, 238, 303, 309, 324, 330, 338, 355, 355, 363, 389, 411, 916, 932, 933, 952, 965, 1011, 1035, 1041], "ζ = 1/2": [29, 45, 47, 55, 58, 97, 115, 127, 130, 154, 174, 181, 232, 238, 240, 300, 300, 316, 326, 338, 353, 361, 367, 388, 413, 916, 931, 932, 953, 966, 1011, 1034, 1041]}}, "density_of_states": {"bin_width_cm-1": 100, "percent_of_modes": [17, 19, 13, 25, 3, 0, 0, 0, 0, 15, 9]}, "mean_frequency_cm-1": 403, "mean_frequency_by_element_cm-1": {"Ni": 223, "Re": 205, "O": 475}, "debye_temperature_of_the_mean_frequency_K": 773, "widest_gap_cm-1": 500, "branch_groups": [{"branches": 12, "range_cm-1": [0, 209], "kinetic_energy_percent": {"O": 57, "Re": 38}}, {"branches": 3, "range_cm-1": [225, 271], "kinetic_energy_percent": {"Ni": 71, "O": 22}}, {"branches": 8, "range_cm-1": [285, 367], "kinetic_energy_percent": {"O": 91}}, {"branches": 2, "range_cm-1": [384, 416], "kinetic_energy_percent": {"O": 90}}, {"branches": 5, "range_cm-1": [916, 971], "kinetic_energy_percent": {"O": 89, "Re": 11}}, {"branches": 3, "range_cm-1": [1004, 1043], "kinetic_energy_percent": {"O": 97}}], "zero_point_energy_meV_per_atom": 74.9, "vibrational_free_energy_meV_per_atom": {"50 K": 74, "100 K": 72, "200 K": 59, "298 K": 39, "600 K": -57, "1000 K": -237}, "vibrational_entropy_J_per_K_mol_atoms": {"50 K": 2.9, "100 K": 7.7, "200 K": 16.3, "298 K": 22.9, "600 K": 37.2, "1000 K": 49.0}, "isochoric_heat_capacity_J_per_K_mol_atoms": {"50 K": 4.6, "100 K": 9.5, "200 K": 15.2, "298 K": 18.1, "600 K": 22.3, "1000 K": 23.8}, "isochoric_specific_heat_at_298_K_J_per_g_K": 0.357, "mean_on_site_force_constant_N_per_m": {"Ni": 194, "Re": 1267, "O": 326}, "rms_displacement_along_one_axis_at_298_K_Å": null, "rms_displacement_along_one_axis_at_0_K_Å": null, "rms_displacement_by_axis_at_298_K_Å": null}, "structure": {"cell": {"a": 9.624, "b": 5.747, "c": 5.658, "beta": 91.65}, "sites": [["Ni", "2a", 0, 0, 0], ["Re", "4i", 0.3277, 0, 0.294], ["O", "4i", 0.1483, 0, 0.2579], ["O", "4i", 0.3623, 0, 0.5924], ["O", "8j", 0.1069, 0.2506, 0.8335]], "relaxed_in": "r²SCAN+U+rVV10 (U = 2.4 eV on Ni)", "starting_structure": "a calculated one from the Materials Project"}, "ground_state": {"method": "r²SCAN+U+rVV10", "program": "dft", "energy_above_hull_meV_per_atom": 0, "magnetic_order": "ferromagnetic", "kind_of_order_is_decided_in_this_method": false}, "notes_on_the_results": {"notes": ["No mode is imaginary at the wavevectors that were calculated. Between them the interpolation dips to 8i cm⁻¹ in a few modes, which is probably its own error. Calculated directly at q = (1/8, 1/8, 1/4), where it gave 7i, the lowest mode is 17 cm⁻¹.", "The mode of 11 cm⁻¹ at q = (1/2, 1/2, 1/2) is within the calculation's noise of zero, and so might be imaginary.", "The zone's boundary is listed only where a wave doubles the cell. The softest mode there has 47% of its kinetic energy on O, 38% on Re and 15% on Ni. O moves furthest.", "The displacements are unsettled and may be far off, and the sums at 50 to 200 K are less sure than the rest, since they rest on the longest waves, which the interpolation makes too soft.", "The forces are those of its calculated ferromagnetic order at 0 K.", "The dispersion's lines are in the reciprocal axes of the conventional cell, and run from Γ up to the wave that doubles the primitive cell. A point with * is interpolated, which is least sure for the lowest branches, and can make a real mode imaginary. At ζ = 0 the longitudinal modes have their shift for that direction. Here the interpolation may well make the lowest modes too soft.", "The remaining notes are on the crystal's structure and ground state.", "The crystal's relaxation began in space group P-3 with 11 atoms in the primitive cell, and didn't keep that symmetry.", "The magnetic order is undecided, since an order that lay near or below parallel spins in rougher runs has no final run on this structure."]}, "run_times": {"this_property": ["r²SCAN+U+rVV10 single point, 2 runs (11 atoms, spin-polarised): 18 s (64 k-points) and 19 s (4×4×4 k-mesh) on 4 vCPUs (AMD EPYC).", "r²SCAN+U+rVV10 single point, 108 runs (spin-polarised): from 7 s (11 atoms, 4×4×4 k-mesh) to 2.1 min (88 atoms, 8 k-points) on 16 vCPUs (AMD EPYC), summing to 62 min.", "PBEsol+U single point, 2 runs (spin-polarised): 10 s (44 atoms, 16 k-points) and 14 s (11 atoms, 252 k-points) on 16 vCPUs (AMD EPYC).", "PBEsol+U relaxation, 3 runs (44 atoms, spin-polarised): from 17 s (16 k-points, 2 steps) to 65 s (16 k-points, 10 steps) on 16 vCPUs (AMD EPYC), summing to 2.1 min.", "PBEsol+U single point with band energies, 2 runs (11 atoms, 252 k-points, spin-polarised): 12 s (bands at 31 k-points) and 16 s (bands at 203 k-points) on 16 vCPUs (AMD EPYC).", "PBEsol+U DFPT permittivity and Born charges with their ground state (11 atoms, 48 k-points, further k-points of its own for the field's response, spin-polarised): 25 s on 16 vCPUs (AMD EPYC).", "phonopy, phonon spectrum and thermal properties from given force constants (11 atoms): 3 s on 4 vCPUs (AMD EPYC).", "phonopy, phonon density of states from given force constants (11 atoms): 2 s on 4 vCPUs (AMD EPYC).", "phonopy, phonon dispersion from given force constants (11 atoms): 1 s on 4 vCPUs (AMD EPYC).", "Together these used 18 vCPU-hours."]}}